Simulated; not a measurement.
{"formula": "BaAl4Se7", "space_group": "Pc", "property": "relaxed structure and ground state", "method": {"name": "optB86b-vdW", "program": "VASP 6.6.1", "in_general": "The crystal is relaxed with density functional theory in VASP, a plane-wave PAW code, using optB86b-vdW, a nonlocal van der Waals functional, with spin. DFT starts from a learned potential's guess (PET-MAD or PET-OMat) where that lies near the starting structure, and from the starting structure too where the guess goes far. A few collinear magnetic orders are tried wherever a moment survives, and the relaxation keeps the starting symmetry unless such an order lowers it. All this is at 0 K, for perfectly ordered crystals, without zero-point energy, spin–orbit coupling or a Hubbard U. VASP gives the energies, forces and stresses, and our own optimiser moves the atoms and the cell, with the stress corrected for the finite cutoff."}, "values": {"volume_Å3_per_atom": 26.26, "density_g_per_cm3": 4.21, "formation_energy_eV_per_atom": -1.128, "band_gap_eV": 2.46, "least_direct_gap_eV": 2.46, "magnetic_order": "none"}, "structure": {"cell": {"a": 7.666, "b": 6.535, "c": 14.709, "beta": 121.22}, "sites": [["Ba", "2a", 0, 0.1507, 0], ["Al", "2a", 0.074, 0.3423, 0.3205], ["Al", "2a", 0.3292, 0.1361, 0.8216], ["Al", "2a", 0.5591, 0.3338, 0.3058], ["Al", "2a", 0.5669, 0.4906, 0.0453], ["Se", "2a", -0.0011, -0.0052, 0.2692], ["Se", "2a", 0.2403, 0.3929, 0.5059], ["Se", "2a", 0.2379, 0.4824, 0.7385], ["Se", "2a", 0.4656, 0.0094, 0.2221], ["Se", "2a", 0.5654, 0.1356, 0.0081], ["Se", "2a", 0.7493, 0.4715, 0.7426], ["Se", "2a", 0.7837, 0.3467, 0.4934]], "relaxed_in": "optB86b-vdW", "starting_structure": "a measured one from the Crystallography Open Database", "before_relaxation": {"space_group": "Pc", "cell": {"a": 7.556, "b": 6.452, "c": 14.574, "beta": 121.23}, "sites": [["Ba", "2a", 0, 0.1407, 0], ["Al", "2a", 0.0733, 0.3463, 0.3164], ["Al", "2a", 0.3305, 0.1349, 0.8208], ["Al", "2a", 0.5577, 0.3379, 0.304], ["Al", "2a", 0.5623, 0.4901, 0.0431], ["Se", "2a", 0.0007, 0.0005, 0.2641], ["Se", "2a", 0.236, 0.3924, 0.5004], ["Se", "2a", 0.2373, 0.4784, 0.7371], ["Se", "2a", 0.472, 0.0114, 0.2268], ["Se", "2a", 0.5533, 0.1367, 0.0043], ["Se", "2a", 0.7458, 0.474, 0.7389], ["Se", "2a", 0.775, 0.353, 0.4914]]}}, "measured": ["Measured at 93 K: a = 7.556 Å, b = 6.452 Å, c = 14.574 Å and β = 121.23° (Mei et al., Dalton Transactions, 2011; COD 7015593). The relaxed volume is 3.7% larger. In the measured cell, the relaxed fractional coordinates put every atom within 0.09 Å of its measured place."], "notes_on_the_results": {"notes": ["Relaxed BaAl₄Se₇: space group Pc, 24 atoms in the primitive cell, 26.26 Å³ per atom, 4.21 g/cm³", "Neighbours: Ba has 11 Se at 3.40 to 4.15 Å [1 more Se at 4.28 Å]. Al1, Al2, Al3 and Al4 have 4 Se at 2.36 to 2.50 Å [AlSe₄ tetrahedron, angles 98 to 126°]. Se1, Se2 and Se4 have 2 Al at 2.36 to 2.39 Å (99 to 101° apart) and 2 Ba (1 at 3.48 to 3.52 and 1 at 3.98 to 4.15 Å). Se3 and Se6 have 3 Al at 2.43 to 2.50 Å and 1 Ba at 3.84 to 3.86 Å. Se5 has 2 Al at 2.38 Å (100° apart) and 1 Ba at 3.40 Å. Se7 has 2 Al at 2.38 and 2.41 Å (100° apart) and 2 Ba at 3.63 and 3.66 Å. The shortest Al–Al distance is 3.61 Å.", "Formation energy: −1.128 eV per atom, from bcc Ba (space group Im-3m), fcc Al (space group Fm-3m) and trigonal Se (space group P3_121).", "Magnetism: no moments survive from a start with parallel spins.", "Band gap (optB86b-vdW): 2.46 eV, direct, at the zone-boundary point k = (0, 0.5, 0). Here k is in the reciprocal axes of the conventional cell."]}, "run_times": {"this_calculation": ["The learned potential PET-MAD, first guess at the structure, which DFT may not use (24 atoms): 9 s on 4 vCPUs (AMD EPYC).", "VASP, optB86b-vdW single point, 2 runs (24 atoms): 95 s (36 k-points) and 99 s (8 k-points, spin-polarised, light settings) on 32 vCPUs (AMD EPYC).", "The learned potential PET-OMat, finite-difference Hessian to precondition DFT's relaxation (24 atoms): 14 s on 4 vCPUs (AMD EPYC).", "VASP, optB86b-vdW relaxation (24 atoms, 8 k-points, 4 steps): 3.4 min on 32 vCPUs (AMD EPYC).", "VASP, optB86b-vdW single point with band energies (24 atoms, 18 k-points, bands at 68 k-points): 3.9 min on 32 vCPUs (AMD EPYC).", "Together these used 5.6 vCPU-hours."]}}